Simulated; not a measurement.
{"property": "core-level binding energies and their shifts (XPS)", "surface": "Ru(0001), with a quarter layer of O in hcp hollows (2×2)", "species": "HNEt2 (diethylamine), adsorbed whole. Its N is bonded to 1 Ru of the surface. It donates 1 hydrogen bond.", "structure_from": "r²SCAN+rVV10 in our DFT code relaxed it, after a search with a learned potential. It's the lowest structure found in which the adsorbate stays whole, and its reactions, which may lead lower, weren't searched for. In that functional it lies at -1.65 eV from the clean slab and the free adsorbate.", "series": ["Core levels after adsorption of the secondary amines on Ru(0001), with a quarter layer of O in hcp hollows (2×2), changing the alkyl groups", "Core levels after adsorption of HNEt2 on the metals, nitrides and oxides that meet in selective deposition, changing the surface", "Core levels after adsorption of HNEt2 on Ru(0001), changing how the surface is ended"], "slab": "The slab was cut from the bulk crystal, with 4 atomic layers. The lowest 2 are held at the bulk's places. Here its cell has 64 Ru, 4 O, 4 C, N and 11 H in all, on 1.01 nm², which makes 0.99 of the added species per nm².", "definition": "A binding energy is the energy that takes one electron out of that atom's core shell, with the other electrons relaxed and the nuclei held, as in the main line of an X-ray photoelectron spectrum (XPS). It counts from the Fermi level. For a shift from a gas, the clean face's work function is added. A shift is this line less the other, so that a positive one is a higher binding energy. Its initial-state part is the change in the depth of the shell's Kohn–Sham level without a hole, and its final-state part is the rest, which is negative where the hole is better screened. Satellites, multiplets and vibrations are left out.", "method": "Plane-wave PAW DFT in VASP 6.6.1, in r²SCAN, RPBE and PBEsol, all on that one structure, with a cutoff of 450 eV, real-space projectors, Gaussian smearing of 0.15 eV, a shifted 3×3 mesh, and the Coulomb kernel cut off across the vacuum. The PAW files are Ru, O, C, N_GW and H. Each energy is the difference of two self-consistent total energies, with and without the hole (ΔSCF). The hole is spherical and has no spin, and the rest of the core is frozen. The runs have no spin. The electron goes to the Fermi level. Our own classical correction, for a charge and its mirror image with the calculated dipole, takes out the repulsion of the hole's periodic images. Charges are Bader's, from critic2, and count the hole's own. They're only a rough guide to a shift, since a hole makes its atom's basin swell, and the border between two atoms of one element moves easily. So a species' gain of Bader electrons overstates what the hole draws from the slab, most of all where its atom is bonded to the surface. A bond here is a distance within about 0.4 Å of the sum of two covalent radii.", "scale": "The calculation gives only differences, so each functional is made to match one measured line of each element, which no shift depends on: N 1s at 405.52 eV in NH3 gas (as given by Jana and Herbert, 2023); C 1s at 290.84 eV in CH4 gas (as given by Wang and Chong, 2025); Ru 3d5/2 at 280 eV from the Fermi level in ruthenium (as given by the X-Ray Data Booklet).", "known_errors": "Our lab check was on faces of metals, clean and with atoms or small molecules. r²SCAN missed 19 measured shifts of the substrate's own top atoms by 0.07 eV on average, or 20% of their mean size (RPBE by 0.06 eV and PBEsol by 0.06 eV), and by 0.1 at most, and had the right sign in 15 of the 15 of 0.2 eV or more. It missed 34 binding energies by 0.20 eV on average, or 0.05% (RPBE by 0.26 eV and PBEsol by 0.27 eV), and by 0.7 at most. In a change of those from one species or surface to another it missed by 0.29 eV, or 23% of the changes' mean size. That met our own marks. It had no case like this one, with such a species on this sort of substrate, so these values' errors may be larger. On the molecules by which we chose the PAW files, r²SCAN's shifts differed on average from those of all-electron PySCF, whose whole core relaxes, by 0.04 eV for N (1%; 8 molecules; 0.02 eV in the final-state part alone), 0.05 eV for C (1%; 10 molecules; 0.03 eV in the final-state part alone) and 0.34 eV for Ru (5%; 3 molecules; 0.07 eV in the final-state part alone). In tests on Al, Cu or Ru, a line moved by 0.02 eV on average and 0.07 at most with the holes twice as far apart, at the same coverage (6 holes, in PBEsol); by 0.01 eV on average and 0.02 at most with a finer k-mesh (6 holes, in PBEsol); by 0.04 eV on average and 0.14 at most with a cutoff of 600 eV and exact projectors (6 holes, in r²SCAN). At the top of a tall species the holes' distance moved one by 0.11 eV. No thicker slab of a metal was tested. No shift of a surface species from a free molecule was checked against measurements, and such a one also has the error of the face's vacuum level. The lines are for this coverage, and include the field of the species in the other cells. In three PBEsol tests outside metals, a quarter of the coverage moved a line by 0.14 to 0.37 eV, or 14 to 27% of the species' change to the vacuum level. A line also depends on its structure: bonds 0.02 Å shorter moved one molecule's Hf 4f by 0.22 eV.", "substrate": {"about": "Its own lines are of a hole in a supercell of 96 atoms of the bulk crystal, at the slab's calculated lattice. The scales' crystals have lattices of their own, so even a pure metal's line can differ a little from the one that sets its scale.", "binding_energy_eV": {"Ru 3d5/2": {"r²SCAN": 279.99, "RPBE": 280.0, "PBEsol": 279.99}}, "clean_face's_work_function_eV": {"r²SCAN": 5.21, "RPBE": 5.02, "PBEsol": 5.3}, "work_function_with_the_species_in_r²SCAN_eV": 4.13}, "lines": [{"line": "N 1s", "atom": "N1", "which_is": "N in HNEt2, bonded to H and 2 C, and to Ru of the surface", "atoms_like_it_with_itself": 1, "bond_lengths_ang": {"H": [1.02], "C": [1.49, 1.49], "surface Ru": [2.31]}, "hydrogen_bonds": ["donated to O, 2.04 Å from the H"], "height_over_the_clean_face's_outermost_heavy_atom_ang": 1.2, "binding_energy_eV": {"r²SCAN": 399.25, "RPBE": 399.32, "PBEsol": 399.35}, "shifts": [{"from": "free HNEt2's N bonded to H and 2 C", "eV": {"r²SCAN": 0.02, "RPBE": -0.06, "PBEsol": 0.11}, "initial-state_part_in_r²SCAN_eV": 2.79, "final-state_part_in_r²SCAN_eV": -2.77}], "in_r²SCAN": {"bader_charge_without_and_with_the_hole_e": [-1.12, -1.19], "species'_gain_of_bader_electrons_with_the_hole": 0.38, "correction_for_the_hole's_images_already_included_eV": -0.07}}, {"line": "C 1s", "atom": "C2", "which_is": "C in HNEt2, bonded to 2 H, N and C", "atoms_like_it_with_itself": 2, "bond_lengths_ang": {"H": [1.09, 1.1], "N": [1.49], "C": [1.51]}, "height_over_the_clean_face's_outermost_heavy_atom_ang": 2.0, "binding_energy_eV": {"r²SCAN": 285.42, "RPBE": 285.46, "PBEsol": 285.39}, "shifts": [{"from": "free HNEt2's C bonded to 2 H, N and C", "eV": {"r²SCAN": -0.61, "RPBE": -0.7, "PBEsol": -0.6}, "initial-state_part_in_r²SCAN_eV": 1.43, "final-state_part_in_r²SCAN_eV": -2.04}], "in_r²SCAN": {"bader_charge_without_and_with_the_hole_e": [0.33, -0.78], "species'_gain_of_bader_electrons_with_the_hole": 0.32, "correction_for_the_hole's_images_already_included_eV": -0.13}}, {"line": "C 1s", "atom": "C3", "which_is": "C in HNEt2, bonded to 3 H and C", "atoms_like_it_with_itself": 2, "bond_lengths_ang": {"H": [1.09, 1.09, 1.09], "C": [1.51]}, "height_over_the_clean_face's_outermost_heavy_atom_ang": 2.4, "doubt": "With a hole in every cell the work function is under 2 eV, so the species probably draws too many electrons. In one such test, putting the holes twice as far apart cut those by 30%, and the line by 0.11 eV.", "binding_energy_eV": {"r²SCAN": 284.62, "RPBE": 284.69, "PBEsol": 284.56}, "shifts": [{"from": "free HNEt2's C bonded to 3 H and C", "eV": {"r²SCAN": -0.71, "RPBE": -0.8, "PBEsol": -0.72}, "initial-state_part_in_r²SCAN_eV": 1.19, "final-state_part_in_r²SCAN_eV": -1.9}], "in_r²SCAN": {"bader_charge_without_and_with_the_hole_e": [-0.01, -1.11], "species'_gain_of_bader_electrons_with_the_hole": 0.3, "range_of_the_like_atoms'_initial-state_shifts_from_this_one_eV": [0.0, 0.21], "correction_for_the_hole's_images_already_included_eV": -0.18}}, {"line": "Ru 3d5/2", "atom": "Ru4", "which_is": "surface Ru bonded to 9 Ru, and to N of the species", "atoms_like_it_with_itself": 1, "bond_lengths_ang": {"Ru": "2.62 to 2.73", "species N": [2.31]}, "height_over_the_clean_face's_outermost_heavy_atom_ang": -1.1, "binding_energy_eV": {"r²SCAN": 279.65, "RPBE": 279.68, "PBEsol": 279.71}, "shifts": [{"from": "the substrate's own line", "eV": {"r²SCAN": -0.34, "RPBE": -0.32, "PBEsol": -0.28}, "initial-state_part_in_r²SCAN_eV": -0.3, "final-state_part_in_r²SCAN_eV": -0.04}], "in_r²SCAN": {"bader_charge_without_and_with_the_hole_e": [0.12, -0.17], "correction_for_the_hole's_images_already_included_eV": 0.0}}], "agreement_of_the_functionals": {"shifts_whose_sign_they_agree_on": 3, "shifts_whose_sign_they_disagree_on": 0, "other_shifts_within_0.1_eV_of_zero_in_one_or_more": 1, "their_mean_span": "0.11 eV, or 25% of the shifts' mean size"}, "clean_face's_top_atoms'_binding_energies_in_r²SCAN_eV": ["Ru bonded to O and 9 Ru, 1.1 Å deep: 280.10", "Ru bonded to 9 Ru, 1.2 Å deep: 279.49", "Ru bonded to 12 Ru, 3.2 Å deep: 280.20"], "structure": {"about": "In Å, with z along the outward normal. The atoms with lines are numbered, and the rest of the species and the slab's nearest atoms follow.", "cell_ang": [[10.788, 0.0, 0.0], [-5.394, 9.343, 0.0], [0.0, 0.0, 22.0]], "atoms": ["N1 0.00 0.00 0.00", "C2 -1.07 -0.59 0.85", "C3 -0.81 -2.03 1.22", "Ru4 -0.04 -0.37 -2.28", "C 1.34 0.67 2.03", "C 1.32 -0.05 0.69", "H 0.96 1.69 1.93", "H 0.76 0.15 2.79", "H 2.37 0.74 2.38", "H 2.04 0.44 0.02", "H 1.63 -1.08 0.77", "H -0.23 0.99 -0.08", "H -2.01 -0.50 0.30", "H -1.17 0.02 1.75", "H -1.72 -2.47 1.63", "H -0.54 -2.62 0.34", "H -0.02 -2.14 1.96", "O -0.05 2.72 -1.15", "O -2.77 -1.96 -1.19", "O 2.66 -1.96 -1.18", "Ru 2.66 -0.30 -2.32", "Ru -1.41 0.40 -4.39", "Ru 1.31 0.40 -4.39", "Ru -0.05 -1.95 -4.38", "Ru -1.49 1.92 -2.32", "Ru 1.39 1.93 -2.33", "Ru -2.76 -0.30 -2.31", "Ru 1.23 -2.77 -2.31", "Ru -1.32 -2.77 -2.31", "Ru 3.92 1.91 -2.31", "Ru -0.05 -4.97 -2.31"]}, "run_times": ["the ground state of a slab in VASP, in PBEsol and then RPBE and then r²SCAN (84 atoms): 2,390 s on 16 vCPUs (AMD EPYC).", "a core hole of a slab in VASP, in PBEsol and then RPBE and then r²SCAN, 4 runs (84 atoms): 1,147 to 3,476 s each on 16 vCPUs (AMD EPYC)."]}